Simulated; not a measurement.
{"formula": "CaZn3F8", "space_group": "Cm", "property": "dielectric response", "method": {"name": "r²SCAN perturbation theory, at 0 K", "program": "dft", "known_error": "In our tests against measurements, in r²SCAN, electronic permittivities of main-group and closed-shell compounds were typically 4% too high (65 crystals), and static ones under 20 were 4% off (85, mostly measured at room temperature)."}, "notes": ["The indices and the reflectance, at normal incidence, hold well below the gap and above the vibrations, and the polarisability is by Clausius and Mossotti's relation. A single permittivity is a mean over directions, and the single index and the reflectance follow from the mean electronic permittivity. The principal indices are listed lowest first, and the birefringence is their spread.", "Tensors have x along a and y in the plane of a and b, and a Born tensor is that of the atom at its site's listed position, with a row for each direction of the field. An element's sites are numbered in the structure's order.", "The listed frequencies are harmonic, at Γ and transverse, with each degenerate set given once. Stability away from Γ wasn't calculated.", "The static permittivity is for a cell that keeps its shape, so it leaves out any part from a piezoelectric strain.", "The remaining notes are on the crystal's structure and ground state.", "The gap of a halide in r²SCAN is typically 25 to 35% too narrow, by our tests."], "structure": {"cell": {"a": 12.441, "b": 3.9, "c": 6.498, "beta": 95.26}, "sites": [["Ca", "2a", 0, 0, 0], ["Zn", "2a", 0.1715, 0, 0.5673], ["Zn", "2a", 0.282, 0, 0.1366], ["Zn", "2a", 0.4728, 0, 0.5203], ["F", "2a", 0.1365, 0, 0.2487], ["F", "2a", 0.1794, 0, 0.8729], ["F", "2a", 0.3141, 0, 0.462], ["F", "2a", 0.4589, 0, 0.2098], ["F", "2a", 0.4603, 0, 0.8263], ["F", "2a", 0.6403, 0, 0.5563], ["F", "2a", 0.819, 0, 0.0864], ["F", "2a", 0.9989, 0, 0.5697]], "relaxed_in": "r²SCAN", "starting_structure": "a calculated one from the Alexandria database"}, "values": {"static_permittivity": 7.71, "electronic_permittivity": 2.24, "ionic_permittivity": 5.47, "refractive_index": 1.5, "principal_refractive_indices": [1.493, 1.499, 1.499], "birefringence": 0.006, "reflectance_below_the_gap": 0.04, "electronic_polarisability_Å3_per_formula_unit": 11.0, "static_permittivity_tensor": [[7.27, 0, -0.72], [0, 6.9, 0], [-0.72, 0, 8.97]], "electronic_permittivity_tensor": [[2.24, 0, 0.01], [0, 2.25, 0], [0.01, 0, 2.24]], "born_charges_e": [{"site": "Ca", "mean": 2.36, "tensor": [[2.32, 0, -0.06], [0, 2.4, 0], [-0.05, 0, 2.35]]}, {"site": "Zn1", "mean": 2.24, "tensor": [[2.15, 0, -0.15], [0, 2.25, 0], [-0.15, 0, 2.33]]}, {"site": "Zn2", "mean": 2.26, "tensor": [[2.33, 0, 0.12], [0, 2.25, 0], [0.18, 0, 2.19]]}, {"site": "Zn3", "mean": 2.23, "tensor": [[2.22, 0, 0.16], [0, 2.22, 0], [0.1, 0, 2.26]]}, {"site": "F1", "mean": -1.13, "tensor": [[-1.32, 0, -0.08], [0, -0.69, 0], [-0.05, 0, -1.39]]}, {"site": "F2", "mean": -1.13, "tensor": [[-1.08, 0, -0.17], [0, -0.7, 0], [-0.15, 0, -1.6]]}, {"site": "F3", "mean": -1.11, "tensor": [[-1.58, 0, 0.06], [0, -0.63, 0], [0, 0, -1.12]]}, {"site": "F4", "mean": -1.15, "tensor": [[-1.1, 0, -0.02], [0, -1.04, 0], [-0.01, 0, -1.32]]}, {"site": "F5", "mean": -1.16, "tensor": [[-0.78, 0, 0.1], [0, -1.27, 0], [0.08, 0, -1.42]]}, {"site": "F6", "mean": -1.12, "tensor": [[-1.08, 0, -0.04], [0, -1.59, 0], [-0.01, 0, -0.69]]}, {"site": "F7", "mean": -1.13, "tensor": [[-1.05, 0, 0.09], [0, -1.63, 0], [0.06, 0, -0.71]]}, {"site": "F8", "mean": -1.16, "tensor": [[-1.03, 0, -0.03], [0, -1.57, 0], [-0.01, 0, -0.87]]}], "infrared_active_frequencies_cm-1": [83, 88, 93, 97, 116, 124, 140, 149, 151, 154, 176, 182, 200, 207, 213, 218, 234, 245, 269, 281, 290, 301, 320, 323, 345, 360, 374, 405, 443, 444, 473, 500, 530], "permittivity_that_each_adds": [0.24, 0.01, 0.08, 0.35, 0.09, 0.36, 0.04, 0.01, 0.34, 0.05, 0.56, 0.57, 0.2, 0.29, 0.3, 0.2, 0.01, 0.36, 0.05, 0.03, 0.09, 0.09, 0.34, 0.13, 0.05, 0.29, 0.06, 0.09, 0.02, 0.14, 0.01, 0.0, 0.02], "other_optical_frequencies_cm-1": [], "highest_polar_longitudinal_frequency_cm-1": 546}, "ground_state": {"method": "r²SCAN", "program": "dft", "energy_above_hull_meV_per_atom": 58, "magnetic_order": "none"}, "notes_on_the_results": {"notes": ["Of the 5.47 that the ions add to the mean permittivity, 0.57 comes from the vibration at 182 cm⁻¹ (kinetic energy 68% F and 28% Zn) and 0.56 from that at 176 cm⁻¹ (74% F and 26% Zn). The lowest vibration that adds 0.1 or more is at 83 cm⁻¹ (61% Zn and 36% F), and adds 0.24. The polar vibrations' mean frequency, weighted by what each adds and taken over inverse squares, is 162 cm⁻¹.", "The lowest optical vibration's kinetic energy is 61% Zn and 36% F, and the highest one's 96% F."]}, "run_times": {"this_property": ["r²SCAN DFPT Γ-point phonons, permittivity and Born charges with their ground state (12 atoms, 60 k-points, further k-points of its own for the field's response): 17 s on 16 vCPUs (AMD EPYC)."]}}